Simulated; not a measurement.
{"formula": "Ni2W(CN)8", "space_group": "I4/mcm", "property": "Seebeck coefficient against doping and temperature", "of": {"carriers": "holes"}, "method": {"name": "Boltzmann equation at a constant relaxation time, on r²SCAN's bands with spin–orbit coupling", "program": "The DFT code and BoltzTraP2 26.3.1", "known_error": "In our only tests with gaps over 1 eV in r²SCAN, on three oxides and TiCoSb, whose gaps reach 2.2 eV, it fell short of all 14 measured coefficients, typically by a third. Our checks add no k-points between the lines that a note describes, so a value can occasionally be off by several times what they show, above all where many bands cross near an edge, as in a supercell."}, "notes": ["Each mass is that of one parabolic band with as many holes and the same conductivity or Seebeck coefficient. Those are of the holes alone, and count the undoped crystal's own among them.", "The values without an axis are for grains of all orientations side by side.", "While one sign of carrier conducts, the coefficient depends on how the relaxation time changes with energy, and not on its length. The second set of values has scattering in proportion to the density of states, which in doped crystals missed measurements by more, nearly always falling short, and sometimes had the wrong sign.", "The highest power factor is sought among the dopings of 10¹⁷ to 10²¹ per cm³ that give the coefficient the carriers' own sign, and leave the Fermi level within 0.5 eV of the gap.", "Doping only moves the Fermi level in the static crystal's bands, which is crude at 10²¹ per cm³. Phonon drag and polarons are left out, and whether the crystal can be so doped or so heated isn't calculated.", "The remaining notes are on the crystal's structure and ground state.", "The gap in r²SCAN is typically 20 to 30% too narrow, by our tests."], "caution": "Some of these results are doubtful; see the notes after them.", "values": {"net_doping_per_cm3": [1e+18, 1e+19, 1e+20, 1e+21], "seebeck_coefficient_microvolt_per_K": {"300 K": [553, 356, 172, 37], "600 K": [639, 441, 246, 63], "900 K": [606, 477, 280, 81]}, "seebeck_coefficient_with_scattering_by_density_of_states_microvolt_per_K": {"300 K": [494, 297, 113, -12], "600 K": [579, 381, 186, 10], "900 K": [587, 428, 231, 37]}, "seebeck_coefficient_by_axis_microvolt_per_K": {"a": {"300 K": [546, 349, 162, 9], "600 K": [620, 422, 226, 31], "900 K": [563, 455, 258, 52]}, "c": {"300 K": [560, 363, 181, 53], "600 K": [654, 456, 261, 80], "900 K": [636, 491, 294, 96]}}, "conductivity_over_relaxation_time_1e18_per_ohm_m_s": {"300 K": [0.016, 0.16, 1.4, 8.0], "600 K": [0.011, 0.1, 0.98, 6.0], "900 K": [0.0081, 0.071, 0.68, 4.5]}, "conductivity_over_relaxation_time_by_axis_1e18_per_ohm_m_s": {"a": {"300 K": [0.012, 0.12, 1.0, 4.4], "600 K": [0.007, 0.07, 0.65, 3.2], "900 K": [0.005, 0.043, 0.4, 2.3]}, "c": {"300 K": [0.024, 0.24, 2.2, 15], "600 K": [0.017, 0.17, 1.7, 12], "900 K": [0.014, 0.13, 1.2, 8.9]}}, "undoped_seebeck_coefficient_microvolt_per_K": {"600 K": 371, "900 K": 280}, "undoped_seebeck_coefficient_with_scattering_by_density_of_states_microvolt_per_K": {"600 K": 604, "900 K": 433}, "undoped_seebeck_coefficient_by_axis_microvolt_per_K": {"a": {"600 K": 230, "900 K": 151}, "c": {"600 K": 505, "900 K": 388}}, "undoped_conductivity_over_relaxation_time_1e18_per_ohm_m_s": {"600 K": 5.2e-05, "900 K": 0.0034}, "undoped_conductivity_over_relaxation_time_by_axis_1e18_per_ohm_m_s": {"a": {"600 K": 3.8e-05, "900 K": 0.0023}, "c": {"600 K": 8e-05, "900 K": 0.0056}}, "undoped_carriers_of_each_sign_per_cm3": {"600 K": 3300000000000000.0, "900 K": 3.3e+17}, "fermi_level_below_the_valence_band_top_eV": {"300 K": [-0.1, -0.04, 0.03, 0.16], "600 K": [-0.27, -0.15, -0.03, 0.14], "900 K": [-0.46, -0.29, -0.11, 0.11]}, "conductivity_mass_in_electron_masses": {"300 K": [1.8, 1.8, 2.0, 3.5], "600 K": [2.7, 2.7, 2.9, 4.7], "900 K": [4.0, 4.0, 4.2, 6.3]}, "seebeck_mass_in_electron_masses": {"300 K": [1.6, 1.6, 1.6, 1.2], "600 K": [1.5, 1.5, 1.5, 1.1], "900 K": [1.4, 1.4, 1.3, 0.94]}, "highest_power_factor_over_relaxation_time_1e10_W_per_m_K2_s": {"300 K": 4.3, "600 K": 6.6, "900 K": 6.4}, "doping_at_that_power_factor_per_cm3": {"300 K": 1e+20, "600 K": 2e+20, "900 K": 3e+20}, "seebeck_coefficient_at_that_power_factor_microvolt_per_K": {"300 K": 155, "600 K": 183, "900 K": 194}, "gap_of_these_bands_eV": 1.18}, "structure": {"cell": {"a": 10.865, "c": 12.64}, "sites": [["Ni", "8h", 0.1852, 0.6852, 0], ["W", "4a", 0, 0, 0.25], ["C", "32m", 0.0658, 0.1492, 0.3452], ["N", "32m", 0.1061, 0.2252, 0.3992]], "relaxed_in": "r²SCAN", "starting_structure": "a measured one from the Crystallography Open Database"}, "ground_state": {"method": "r²SCAN", "program": "dft", "energy_above_hull_meV_per_atom": 420, "magnetic_order": "none"}, "notes_on_the_results": {"notes": ["The undoped crystal's own electrons and holes change the coefficient by 10 μV/K or more up to 10¹⁸ per cm³ at 900 K, and the second set's often at heavier doping and lower temperature too. Those values hang on the gap, and on giving electrons and holes the same relaxation time. r²SCAN usually makes a gap too narrow.", "The bands have a gap of 1.18 eV, against a gap of 1.18 eV without spin–orbit coupling.", "Within 0.3 eV of their top, the valence bands have maxima at Γ (one valley) and at the zone-boundary point k = (0.5, 0, 0.5) (one valley, 0.28 eV lower). Here k is in the reciprocal axes of the conventional cell. Valleys with a barrier of under 15 meV between them count as one. Where two bands cross, the interpolation can make the crossing look like a valley.", "The sums count the calculated bands' states within 1.2 eV of the band edges, with BoltzTraP2's limit on the Fermi function's argument (fd._FD_XMAX) set to 60. For the second set, our script finds the mean squared velocity at each energy in bins of 0.005 meV, on up to eight randomly shifted k-meshes.", "BoltzTraP2 interpolated the bands from 285 k-points that symmetry leaves distinct, and misses further points near the edges by about 1 meV. The crystal's lattice planes lie up to 8.2 Å apart, so each k-point near a band edge was put on a line of 16 across the zone, at right angles to those planes. As a check, the sums were repeated with lines of half as many, with other random shifts. That changes the given tables of Seebeck coefficients and conductivities by 2% or less, with a coefficient's size taken as at least 86 μV/K and at most 500.", "The undoped values hang on the gap, and the coefficient above all on the assumption that electrons and holes have the same relaxation time. At 600 K they hold only for a perfect crystal, since a real one's defects can outnumber so few carriers. At 300 K so few carriers cross the gap that they aren't given."]}, "run_times": {"this_property": ["r²SCAN+SOC single point with band energies, 2 runs (38 atoms, 16 k-points): 28 s (bands at 12 k-points) and 48 s (bands at 32 k-points) on 16 vCPUs (AMD EPYC).", "r²SCAN+SOC single point with band energies, 2 runs (38 atoms, 16 k-points): 3.3 min (bands at 135 k-points) and 3.5 min (bands at 136 k-points) on 16 vCPUs (Intel Xeon).", "BoltzTraP2, band interpolation and Boltzmann transport, 2 runs (38 atoms, 12 bands): 7 s (285 irreducible k-points) and 7 s (141 irreducible k-points) on 4 vCPUs (AMD EPYC).", "BoltzTraP2, band interpolation and search for valleys (38 atoms, 12 bands, 20 irreducible k-points): 2 s on 4 vCPUs (AMD EPYC).", "Together these used 2.2 vCPU-hours."]}}